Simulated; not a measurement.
{"formula": "RbYCuBr6", "space_group": "P1", "property": "magnetic ground state among collinear orders", "method": {"name": "r²SCAN+rVV10", "program": "dft", "known_error": "On insulators without a U in our tests, it told rightly whether a magnet has a net moment or is an antiferromagnet in 124 of 135, missed measured ordered moments by 0.4 μB on average, and gave an order to 9 of 22 that really have none. Its competing phases and elements may have used any of our builds. Put on one zero, their energies agreed within 0.13 meV per atom in nine of ten, but about one magnetic run in fifty ended in another state."}, "notes": ["The moments are spins alone, and a site's is that within a sphere whose radius is about 0.4 of its atom's shortest bond.", "A label such as Br2 counts that element's sites, in the structure's order.", "Without a U, the gap in r²SCAN+rVV10 of a compound with moments on an open d shell can be several times too narrow."], "caution": "Some of these results are doubtful; see the notes after them.", "values": {"magnetic_order": "antiferromagnetic", "kind_of_order_is_decided_in_this_method": true, "net_moment_μB_per_formula_unit": 0.0, "site_moments_μB": {"Cu": [0.51, -0.51], "Br2": [0.09, -0.09], "Br4": [0.1, -0.1], "Br5": [0.06, -0.06], "Br6": [0.06, -0.06]}, "list_of_orders": [{"order": "the ground state's order (spins opposed in all of the Cu–Cu pairs at 6.73 Å, none at 6.79 Å and none at 7.28 Å)", "energy_meV_per_magnetic_atom": -1.2}, {"order": "spins opposed in all of the Cu–Cu pairs at 6.73 Å, none at 6.79 Å and all at 7.28 Å", "energy_meV_per_magnetic_atom": -1.1}, {"order": "spins opposed in all of the Cu–Cu pairs at 6.73 Å, all at 6.79 Å and none at 7.28 Å", "energy_meV_per_magnetic_atom": -0.9}, {"order": "spins opposed in all of the Cu–Cu pairs at 6.73 Å, all at 6.79 Å and all at 7.28 Å", "energy_meV_per_magnetic_atom": -0.9}, {"order": "parallel spins", "energy_meV_per_magnetic_atom": 0}]}, "structure": {"cell": {"a": 6.728, "b": 6.791, "c": 7.277, "alpha": 93.52, "beta": 96.54, "gamma": 111.75}, "sites": [["Rb", "1a", 0, 0, 0], ["Y", "1a", 0.3838, 0.6506, 0.5074], ["Cu", "1a", 0.759, 0.3264, 0.4588], ["Br", "1a", 0.0305, 0.5836, 0.2431], ["Br", "1a", 0.0755, 0.3108, 0.6515], ["Br", "1a", 0.4285, 0.9514, 0.7843], ["Br", "1a", 0.4615, 0.3573, 0.2546], ["Br", "1a", 0.6629, 0.9593, 0.3155], ["Br", "1a", 0.7071, 0.5502, 0.7122]], "relaxed_in": "r²SCAN+rVV10", "starting_structure": "a calculated one from the Alexandria database"}, "ground_state": {"method": "r²SCAN+rVV10", "program": "dft", "energy_above_hull_meV_per_atom": 56}, "notes_on_the_results": {"notes": ["By their coarse meshes of k-points, the list's energies can be several meV off.", "Spins are opposed in all of the Cu–Cu pairs at 6.73 Å and in none at 6.79 Å. The spins form alternating (100) layers, 6.2 Å apart. With its spins parallel, the net moment is 1.00 μB per formula unit, which counts the spin outside the spheres too.", "This is the lowest state found from nine collinear starts. The list's distances and energies, per Cu, are from rougher runs with fewer k-points, on the structure relaxed from parallel spins. With the full k-points, and relaxed only where that promised a gain, this state lies 1.2 meV per Cu below parallel spins. Relaxing this order promised next to no gain, so its structure is the one to which the parallel start relaxed. The list leaves out further states, from −0.3 up."]}}